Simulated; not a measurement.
{"formula": "C8H20N2O4", "space_group": "P-1", "property": "electric field gradients and quadrupole couplings", "method": {"name": "r²SCAN+rVV10", "program": "dft", "known_error": "In our tests on 74 crystals, 83 quadrupole couplings of various elements lay typically 10% from the measured ones, and within 25% four times in five, though small ones can be far off."}, "notes": ["The gradients are for atoms at rest. Vzz is the tensor's principal value of largest size. A coupling is the size of eQVzz/h, for the isotope's tabulated quadrupole moment Q (Stone, IAEA, INDC(NDS)-0833, 2021). A site's number counts its element's sites in the structure's order.", "Our tests had no ²H, and no ¹⁴N in a molecule. Where water or a CH₃, NH₃ or NH₄ group turns, a measured coupling is an average, and can be far smaller.", "The remaining notes are on the crystal's structure and ground state.", "In a crystal of molecules, the gap in r²SCAN+rVV10 was typically 35 to 45% narrower than by G₀W₀ in our tests."], "caution": "Some of these results are doubtful; see the notes after them.", "values": {"sites": {"C1": {"Vzz_1e21_V_per_m2": 0.85, "asymmetry": 0.4}, "C2": {"Vzz_1e21_V_per_m2": 0.74, "asymmetry": 0.55}, "C3": {"Vzz_1e21_V_per_m2": 3.4, "asymmetry": 0.12}, "C4": {"Vzz_1e21_V_per_m2": 3.53, "asymmetry": 0.13}, "C5": {"Vzz_1e21_V_per_m2": 0.65, "asymmetry": 0.5}, "C6": {"Vzz_1e21_V_per_m2": 0.67, "asymmetry": 0.46}, "C7": {"Vzz_1e21_V_per_m2": 3.5, "asymmetry": 0.44}, "C8": {"Vzz_1e21_V_per_m2": 3.03, "asymmetry": 0.34}, "H1": {"Vzz_1e21_V_per_m2": 2.75, "asymmetry": 0.04, "isotope": "2H", "quadrupole_coupling_size_MHz": 0.19, "highest_NQR_line_MHz": 0.144}, "H2": {"Vzz_1e21_V_per_m2": 2.76, "asymmetry": 0.03, "isotope": "2H", "quadrupole_coupling_size_MHz": 0.191, "highest_NQR_line_MHz": 0.144}, "H3": {"Vzz_1e21_V_per_m2": 3.62, "asymmetry": 0.14, "isotope": "2H", "quadrupole_coupling_size_MHz": 0.25, "highest_NQR_line_MHz": 0.196}, "H4": {"Vzz_1e21_V_per_m2": 2.49, "asymmetry": 0.06, "isotope": "2H", "quadrupole_coupling_size_MHz": 0.172, "highest_NQR_line_MHz": 0.131}, "H5": {"Vzz_1e21_V_per_m2": 2.83, "asymmetry": 0.03, "isotope": "2H", "quadrupole_coupling_size_MHz": 0.195, "highest_NQR_line_MHz": 0.148}, "H6": {"Vzz_1e21_V_per_m2": 2.77, "asymmetry": 0.03, "isotope": "2H", "quadrupole_coupling_size_MHz": 0.191, "highest_NQR_line_MHz": 0.145}, "H7": {"Vzz_1e21_V_per_m2": 2.78, "asymmetry": 0.03, "isotope": "2H", "quadrupole_coupling_size_MHz": 0.192, "highest_NQR_line_MHz": 0.146}, "H8": {"Vzz_1e21_V_per_m2": 2.72, "asymmetry": 0.04, "isotope": "2H", "quadrupole_coupling_size_MHz": 0.188, "highest_NQR_line_MHz": 0.143}, "H9": {"Vzz_1e21_V_per_m2": 3.76, "asymmetry": 0.12, "isotope": "2H", "quadrupole_coupling_size_MHz": 0.26, "highest_NQR_line_MHz": 0.203}, "H10": {"Vzz_1e21_V_per_m2": 2.68, "asymmetry": 0.05, "isotope": "2H", "quadrupole_coupling_size_MHz": 0.185, "highest_NQR_line_MHz": 0.141}, "H11": {"Vzz_1e21_V_per_m2": 2.87, "asymmetry": 0.15, "isotope": "2H", "quadrupole_coupling_size_MHz": 0.198, "highest_NQR_line_MHz": 0.156}, "H12": {"Vzz_1e21_V_per_m2": 2.36, "asymmetry": 0.05, "isotope": "2H", "quadrupole_coupling_size_MHz": 0.163, "highest_NQR_line_MHz": 0.124}, "H13": {"Vzz_1e21_V_per_m2": 2.62, "asymmetry": 0.07, "isotope": "2H", "quadrupole_coupling_size_MHz": 0.181, "highest_NQR_line_MHz": 0.139}, "H14": {"Vzz_1e21_V_per_m2": 2.76, "asymmetry": 0.03, "isotope": "2H", "quadrupole_coupling_size_MHz": 0.191, "highest_NQR_line_MHz": 0.144}, "H15": {"Vzz_1e21_V_per_m2": 2.77, "asymmetry": 0.03, "isotope": "2H", "quadrupole_coupling_size_MHz": 0.191, "highest_NQR_line_MHz": 0.145}, "H16": {"Vzz_1e21_V_per_m2": 2.68, "asymmetry": 0.04, "isotope": "2H", "quadrupole_coupling_size_MHz": 0.185, "highest_NQR_line_MHz": 0.141}, "H17": {"Vzz_1e21_V_per_m2": 2.82, "asymmetry": 0.03, "isotope": "2H", "quadrupole_coupling_size_MHz": 0.195, "highest_NQR_line_MHz": 0.147}, "H18": {"Vzz_1e21_V_per_m2": 2.82, "asymmetry": 0.04, "isotope": "2H", "quadrupole_coupling_size_MHz": 0.195, "highest_NQR_line_MHz": 0.148}, "H19": {"Vzz_1e21_V_per_m2": 2.83, "asymmetry": 0.02, "isotope": "2H", "quadrupole_coupling_size_MHz": 0.196, "highest_NQR_line_MHz": 0.148}, "H20": {"Vzz_1e21_V_per_m2": 2.82, "asymmetry": 0.03, "isotope": "2H", "quadrupole_coupling_size_MHz": 0.195, "highest_NQR_line_MHz": 0.147}, "O1": {"Vzz_1e21_V_per_m2": -13.7, "asymmetry": 0.82, "isotope": "17O", "quadrupole_coupling_size_MHz": 8.5, "highest_NQR_line_MHz": 2.32}, "O2": {"Vzz_1e21_V_per_m2": -13.4, "asymmetry": 0.48, "isotope": "17O", "quadrupole_coupling_size_MHz": 8.27, "highest_NQR_line_MHz": 2.38}, "O3": {"Vzz_1e21_V_per_m2": -13.2, "asymmetry": 0.54, "isotope": "17O", "quadrupole_coupling_size_MHz": 8.18, "highest_NQR_line_MHz": 2.34}, "O4": {"Vzz_1e21_V_per_m2": -13.4, "asymmetry": 0.29, "isotope": "17O", "quadrupole_coupling_size_MHz": 8.31, "highest_NQR_line_MHz": 2.45}, "N1": {"Vzz_1e21_V_per_m2": 2.41, "asymmetry": 0.11, "Vzz_axis": "towards a neighbouring C", "isotope": "14N", "quadrupole_coupling_size_MHz": 1.19, "highest_NQR_line_MHz": 0.924}, "N2": {"Vzz_1e21_V_per_m2": -5.51, "asymmetry": 0.5, "Vzz_axis": "at 90° to the line to its nearest atom, an H", "isotope": "14N", "quadrupole_coupling_size_MHz": 2.72, "highest_NQR_line_MHz": 2.38}}}, "structure": {"cell": {"a": 7.145, "b": 8.961, "c": 9.196, "alpha": 103.2, "beta": 106.75, "gamma": 94.55}, "sites": [["C", "2i", -0.0054, 0.205, 0.0939], ["C", "2i", 0.0439, 0.5157, 0.8073], ["C", "2i", 0.0958, 0.3652, 0.1975], ["C", "2i", 0.3076, 0.7496, 0.5936], ["C", "2i", 0.4281, 0.2285, 0.9638], ["C", "2i", 0.4276, 0.294, 0.7115], ["C", "2i", 0.4497, 0.9056, 0.6708], ["C", "2i", 0.4767, 0.1792, 0.8107], ["H", "2i", 0.0326, 0.6013, 0.2578], ["H", "2i", 0.0514, 0.7929, 0.0294], ["H", "2i", 0.0623, 0.8716, 0.4032], ["H", "2i", 0.0691, 0.3179, 0.403], ["H", "2i", 0.117, 0.5157, 0.9293], ["H", "2i", 0.0944, 0.1197, 0.1073], ["H", "2i", 0.1358, 0.8325, 0.8762], ["H", "2i", 0.1585, 0.5449, 0.7567], ["H", "2i", 0.151, 0.9715, 0.3149], ["H", "2i", 0.2221, 0.4023, 0.1626], ["H", "2i", 0.2158, 0.0107, 0.6989], ["H", "2i", 0.2564, 0.462, 0.4405], ["H", "2i", 0.2804, 0.2772, 0.3659], ["H", "2i", 0.2706, 0.2361, 0.9373], ["H", "2i", 0.2689, 0.2983, 0.6771], ["H", "2i", 0.367, 0.8322, 0.1644], ["H", "2i", 0.462, 0.145, 0.0339], ["H", "2i", 0.4706, 0.2614, 0.6055], ["H", "2i", 0.4955, 0.5893, 0.222], ["H", "2i", 0.4866, 0.6584, 0.9659], ["O", "2i", 0.0279, 0.9138, 0.3117], ["O", "2i", 0.1259, 0.7576, 0.5451], ["O", "2i", 0.3713, 0.0894, 0.3153], ["O", "2i", 0.3878, 0.6309, 0.5873], ["N", "2i", 0.1816, 0.3558, 0.3632], ["N", "2i", 0.3666, 0.0251, 0.7226]], "relaxed_in": "r²SCAN+rVV10", "starting_structure": "a measured one from the Crystallography Open Database"}, "ground_state": {"method": "r²SCAN+rVV10", "program": "dft", "energy_above_hull_meV_per_atom": 68, "magnetic_order": "none"}, "notes_on_the_results": {"notes": ["By Löwdin's projections, N1's p orbital along the axis of Vzz holds 1.27 electrons, and the two across it 1.42 each on average; N2's p orbital along the axis of Vzz holds 1.54 electrons, and the two across it 1.25 each on average. These counts move charge from anions to cations, so they compare only between sites with like neighbours, and to about 0.03 electron. In our tests such counts followed large changes of a gradient, but not always those of about 10%.", "Where the asymmetry is near 1, Vzz's sign and axis say little.", "The remaining notes are on the crystal's structure and ground state.", "Its volume ends 5% smaller than in the measured structure from which it began. The calculation leaves out thermal and zero-point expansion."]}, "run_times": {"this_property": ["r²SCAN+rVV10 single point with electric field gradients (68 atoms, 96 k-points): 24 s on 16 vCPUs (AMD EPYC).", "r²SCAN+rVV10 single point (68 atoms, 96 k-points): 43 s on 16 vCPUs (AMD EPYC).", "Together these used 18 vCPU-minutes."]}}